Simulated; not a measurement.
{"formula": "Ba3VPO8", "space_group": "R-3m", "property": "random alloy", "of": {"alloy": "Ba3(V1-xPx)2O8", "x": 0.5}, "method": {"name": "r²SCAN on a special quasirandom cell of 130 atoms, at 0 K and without the entropy of mixing; the gap is HSE06's without spin–orbit coupling, self-consistent on one k-point, plus what a dense mesh adds in the end members, and with degenerate band edges averaged", "program": "The DFT code, and icet 4.0 for the arrangement"}, "notes": ["In our tests two codes' mixing energies differed by up to 1.3 meV per atom, which here would be 0.03 eV in the interaction parameter.", "The distances are means over each shared site's 4 nearest atoms.", "Coordinates of k are in the reciprocal axes of the conventional cell."], "caution": "Some of these results are doubtful; see the notes after them.", "structure": {"cell": {"a": 5.7, "c": 21.216}, "sites": [["Ba", "3a", 0, 0, 0], ["Ba", "6c", 0, 0, 0.2072], [{"V": 0.5, "P": 0.5}, "6c", 0, 0, 0.4073], ["O", "6c", 0, 0, 0.3311], ["O", "18h", 0.1557, 0.8443, 0.5666]], "relaxed_in": "r²SCAN", "starting_structure": "one between the relaxed Ba3V2O8 and Ba3(PO4)2, both begun in the structure of Ba3V2O8, which is a measured one from the Crystallography Open Database"}, "values": {"band_gap_eV": 5.35, "band_gap_with_spin_orbit_eV": 5.34, "gap_type": null, "bowing_at_this_x_eV": null, "end_members_gaps_in_this_structure_eV": {"Ba3V2O8": 5.38, "Ba3(PO4)2": 7.0}, "mixing_energy_meV_per_atom": 1.9, "interaction_parameter_eV_per_shared_site": 0.048, "formation_energy_eV_per_atom": -3.146, "density_g_per_cm3": 5.19, "volume_Å3_per_atom": 15.31, "volume_above_vegards_law_percent": 0.0, "mean_nearest_neighbour_distances_Å": {"V–O": 1.71, "P–O": 1.55}}, "ground_state": {"method": "r²SCAN", "program": "dft", "energy_above_hull_meV_per_atom": 2}, "notes_on_the_results": {"notes": ["The conduction bottom has only 40% of its weight at zone-boundary point k = (0.5, 0, 0.5), unlike an end member's, so the gap counts as neither direct nor indirect. It may be narrower in a larger cell.", "The bowing has no value, since a band edge is unlike the end members'. Taken as they stand, the gaps would give 4.88 eV.", "That figure is of the gap from zone-boundary point k = (0, 0, 1.5) to zone-boundary point k = (0.5, 0, 0.5), which is 5.38 eV in Ba3V2O8 and 7.76 in Ba3(PO4)2.", "The structure is the supercell's average, in Ba3V2O8's symmetry, and the atoms lie up to 0.13 Å from its sites. A learned potential took the relaxation's first steps, and DFT finished it.", "The formation energy is relative to bcc Ba, black P (measured enthalpies usually start from red P or else from white P, which lies higher), bcc V and O₂ molecules."], "on_the_method": {"known_error": "In our tests on 35 oxides of early transition metals to which it gave over 4 eV, HSE06's gap was always wider than the measured one, mostly an edge of absorption, by 1.0 eV on average."}}, "run_times": {"this_property": ["r²SCAN single point, 6 runs (13 atoms): from 4 s (196 k-points) to 13 s (80 k-points) on 4 vCPUs, summing to 61 s.", "r²SCAN relaxation, 2 runs (13 atoms, 6 steps): 14 s (4×4×4 k-mesh) and 17 s (50 k-points) on 4 vCPUs.", "r²SCAN relaxation (130 atoms, 2×2×2 k-mesh, 6 steps): 2.0 min on 16 vCPUs (AMD EPYC).", "r²SCAN single point with band energies, 7 runs (13 atoms): from 7 s (10 k-points, bands at 5 k-points) to 27 s (4×4×4 k-mesh, bands at 49 k-points) on 4 vCPUs, summing to 1.9 min.", "r²SCAN single point with band energies (130 atoms, 1 k-point, bands at 16 k-points): 1.8 min on 16 vCPUs (AMD EPYC).", "The learned potential PET-MAD, first guess at the structure, which DFT may not use (13 atoms): 12 s on 4 vCPUs (Intel Xeon).", "The learned potential PET-MAD, relaxations of the shaken end members, with the choice of their supercell (130 atoms): 47 s on 4 vCPUs (Intel Xeon).", "HSE06 single point with band energies, 4 runs (13 atoms, bands at 5 k-points): from 12 s (25 k-points) to 30 s (10 k-points) on 16 vCPUs (AMD EPYC), summing to 81 s.", "icet and the learned potential PET-MAD, search for a special quasirandom structure, and its relaxation to start DFT from (130 atoms): 44 s on 4 vCPUs (AMD EPYC).", "r²SCAN+SOC single point with band energies, 2 runs (13 atoms, 10 k-points, bands at 5 k-points): 16 to 17 s each on 4 vCPUs (AMD EPYC).", "HSE06 single point with unfolded bands (130 atoms, 1 k-point, bands at 5 k-points): 71 min on 16 vCPUs (AMD EPYC).", "Together these used 21 vCPU-hours.", "Its runs, timed or not, include those on its pure end members."]}}